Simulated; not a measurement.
{"step": "CH3CH(CH3)O* → CH3C(CH3)O* + H*", "face": "Rh(111)", "about": "Part of a network of reactions for the thermal atomic layer deposition of Rh on itself. The slab was cut from the crystal at rev-vdW-DF2's lattice (a = 3.811 Å), and is 6.6 Å thick, with its lowest 50% of atoms held. In rev-vdW-DF2's tests of this slab with Cl, CO and an adatom, a finer k-mesh than the energies' moved an energy of adsorption by up to 0.01 eV (0.6%), a wider cell (where the site was the same) by 0.04 eV (2.1%), and more held layers by 0.06 eV (3.0%), where the percentages are of those energies' mean size. The clean slab has no moment in rev-vdW-DF2, but r²SCAN+rVV10 has a magnetic state that is 3 meV an atom lower, which isn't used.", "method": "Plane-wave PAW DFT in our DFT code. rev-vdW-DF2 made the structures and vibrations, from starts that learned potentials proposed, and r²SCAN+rVV10, optB88-vdW and RPBE are single points on those structures. optB88-vdW is close kin to rev-vdW-DF2, so their agreement shows little, and RPBE has no dispersion, so it binds large fragments too weakly. A star marks what is adsorbed. Each fragment is alone in its cell on a clean face, where a film that grows is crowded and rough. Energies are electronic, with no zero-point energy unless they say so. The slab is Rh64, with its lowest 32 atoms held, in a cell of 1.01 nm² by 25 Å, with a dipole correction. Its k-mesh is 2×2 shifted for structures and 3×3 shifted for energies, which are extrapolated from a Gaussian smearing of 0.2 eV. Each energy had a search for lower electronic states. rev-vdW-DF2's also tested for a magnet, and the other methods have spin only where it found one. Wavenumbers are with the slab held still, so by the reduced mass the stretch of a bond to one of its atoms is too low, by up to about half where that atom is much the lighter. Reactants and products are each at their lowest found, and apart, from runs that aren't among those timed here. Atoms count as bonded within 1.22 times the sum of their covalent radii plus 0.1 Å, and hollows of different stacking aren't told apart.", "search": "The learned potential PET-MAD began 18 scans and 40 guesses with the bonds half made, and refined the lowest, which it also tried at 24 other places. Another learned potential climbed from 32 copies of the lowest tops. DFT tried 3 of the lowest paths, and a lower one may exist. Moves between sites and conformers are taken to be faster than the step. One calculator jumped between all these structures, which is the likely cause of any warning on its trajectory's energy.", "known_errors": ["Against 15 barriers of small molecules on Ru, Rh, Ir and NiAl, derived from measurements (three are those of functionals that match molecular beams, one of them RPBE), the mean absolute error was 0.41 eV (46% of the mean size) in rev-vdW-DF2, 0.50 (55%) in r²SCAN+rVV10, 0.35 (39%) in optB88-vdW and 0.16 (18%) in RPBE. On average rev-vdW-DF2 put the 7 from the gas 0.56 eV (77%) too low, the 5 splittings on the surface 0.29 eV (31%) too low and the 3 recombinations 0.28 eV (22%) too high. In rev-vdW-DF2, 29 differences between them of over 0.2 eV (0.87 on average) were 58% off, and 86% had the right sign. So rev-vdW-DF2 missed our pass mark (0.2 eV and 25%, with differences under 50% off and 85% right in sign). RPBE met it. Trends between faces are barely tested. No measured case had a halogen, a precursor or a large ligand, or was on Mo or a silicide.", "A random 162 steps were searched again on PET-MAD alone, about three times as hard and from another seed. In rev-vdW-DF2 its top was over 0.1 eV lower (about 14% of a typical barrier) in 24, and that much higher in 11. Only 10 of the lower ones were converged saddles that lead to the products, and those were at most 0.5 eV lower.", "As a test of the program alone, VASP made r²SCAN+rVV10 single points on the same structures for 1099 steps of smaller fragments without spin. Its barriers differed from our DFT code's by a mean 0.004 eV (0.6% of their mean size), and by at most 0.03."], "outcome": "The top is a saddle that was converged on DFT's forces, with a negative curvature along its mode. DFT relaxations from its two sides gave the structures before and after it. Those could stop at 0.05 eV/Å, so either may be a shelf and no true minimum.", "top_above_the_reactants_eV": {"rev-vdW-DF2": 0.6, "r²SCAN+rVV10": 0.58, "optB88-vdW": 0.69, "RPBE": 0.77, "range": "0.19 eV, 29% of their mean size (0.11 eV without RPBE)"}, "reaction_energy_eV": {"rev-vdW-DF2": -0.1, "r²SCAN+rVV10": -0.17, "optB88-vdW": -0.01, "RPBE": 0.15, "range": "0.32 eV, 298% of their mean size (0.16 eV without RPBE)", "signs": "differ, but only by RPBE's"}, "rates": {"about": "By transition-state theory, at kT/h over the highest in free energy of the top and the two sides, with no tunnelling, diffusion or count of equivalent paths. Where two fragments meet, a constant is per site, and is to be multiplied by both coverages. The adsorbate's atoms vibrate harmonically on a rigid slab, with imaginary modes and those under 50 cm⁻¹ raised to that, which understates the entropy of what is loosely bound.", "°C": [200, 300, 400], "forward": {"rev-vdW-DF2_zero_point_change_to_the_top_eV": -0.18, "rev-vdW-DF2_prefactor_over_the_top_at_300_°C_per_s": "2.9e+12", "log10_rate_constant_per_s": {"rev-vdW-DF2": [7.9, 8.8, 9.4], "r²SCAN+rVV10": [8.1, 8.9, 9.5], "optB88-vdW": [7.0, 8.0, 8.7], "RPBE": [6.2, 7.3, 8.2], "range": [1.9, 1.6, 1.3], "range_without_RPBE": [1.1, 0.9, 0.8]}}, "backward": {"rev-vdW-DF2_zero_point_change_to_the_top_eV": 0.01, "rev-vdW-DF2_prefactor_over_the_top_at_300_°C_per_s": "1.7e+13", "log10_rate_constant_per_s": {"rev-vdW-DF2": [5.5, 6.9, 7.9], "r²SCAN+rVV10": [5.0, 6.5, 7.5], "optB88-vdW": [5.6, 7.0, 8.0], "RPBE": [6.5, 7.7, 8.6], "range": [1.5, 1.2, 1.1], "range_without_RPBE": [0.6, 0.5, 0.5]}}}, "in_rev-vdW-DF2": {"apart": {"CH3CH(CH3)O*": "O to 3 Rh", "CH3C(CH3)O*": "C to 1 Rh; O to 2 Rh", "H*": "H to 3 Rh"}, "along_the_path": {"before": {"eV_against_the_top_on_the_structures_mesh": -0.41, "parting_C5–H6_Å": 1.14, "bonded": "O to 2 Rh"}, "top": {"eV_against_the_top_on_the_structures_mesh": 0.0, "parting_C5–H6_Å": 1.54, "bonded": "C to 1 Rh; H to 1 Rh; O to 2 Rh"}, "after": {"eV_against_the_top_on_the_structures_mesh": -0.69, "parting_C5–H6_Å": 2.62, "bonded": "C to 1 Rh; H to 3 Rh; O to 2 Rh"}}, "at_the_top": {"bonds_to_the_slab_Å": {"C5–Rh(s)": [2.34], "H6–Rh(s)": [1.61], "O11–Rh(s)": [2.16, 2.16]}, "own_bonds_Å": {"C1–C5": 1.52, "C5–C7": 1.52, "C5–O11": 1.39}, "bader_charge_e": -0.32, "bader_charges_e": {"C1": 0.02, "C5": 0.48, "C7": 0.02, "O11": -0.95}, "work_function_eV": {"clean": 5.43, "with_it": 4.67}, "d_band_centre_of_the_bonded_atoms_when_clean_eV": -1.77, "largest_move_of_a_slab_atom_Å": 0.11, "wavenumbers_cm-1": "742i 82 107 111 174 217 226 245 315 388 488 514 535 766 901 931 971 1044 1147 1166 1335 1351 1397 1405 1414 1422 1976 2899 2901 2968 2969 3018 3023", "structure_Å": "C1 0.00 0.00 3.07; H2 0.61 -0.40 3.90; H3 -0.32 -0.84 2.43; H4 -0.89 0.49 3.49; C5 0.85 0.98 2.28; H6 -0.35 1.69 1.61; C7 1.28 2.20 3.08; H8 1.86 2.90 2.45; H9 1.93 1.87 3.91; H10 0.41 2.73 3.50; O11 1.95 0.35 1.72; Rh(s) 0.12 1.41 0.10; Rh(s) 1.53 -0.95 0.05; Rh(s) 2.87 1.36 0.05"}}, "run_times": ["a search for a fragment's poses with the learned potential PET-MAD (75 atoms): 532 s on 16 vCPUs (AMD EPYC).", "a search for a step's saddles with the learned potential PET-MAD (75 atoms): 692 s on 16 vCPUs (AMD EPYC).", "rev-vdW-DF2 search for a saddle and its ends in our DFT code, with the learned potential PET-MAD choosing the steps (75 atoms): 962 s on 16 vCPUs (AMD EPYC).", "rev-vdW-DF2 relaxation of a slab in our DFT code (64 atoms): 27 s on 16 vCPUs (AMD EPYC).", "rev-vdW-DF2 single point on a slab in our DFT code, with a search for lower electronic states, 3 runs (64 to 75 atoms): 18 to 433 s each on 16 vCPUs (AMD EPYC).", "r²SCAN+rVV10 single point on a slab in our DFT code, with a search for lower electronic states, 2 runs (64 to 75 atoms): 101 to 227 s each on 16 vCPUs (AMD EPYC).", "optB88-vdW single point on a slab in our DFT code, with a search for lower electronic states, 2 runs (64 to 75 atoms): 40 to 92 s each on 16 vCPUs (AMD EPYC).", "RPBE single point on a slab in our DFT code, with a search for lower electronic states, 2 runs (64 to 75 atoms): 29 to 70 s each on 16 vCPUs (AMD EPYC).", "searches for saddles and their ends with a learned potential, and not DFT (75 atoms): 21 s on one shared H100.", "rev-vdW-DF2 force constants of an adsorbate by finite differences in our DFT code, 2 runs (75 atoms): 758 to 812 s each on 16 vCPUs (AMD EPYC)."]}